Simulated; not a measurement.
{"formula": "ZrTiFe4", "space_group": "P-3m1", "property": "relaxed structure and formation energy", "method": {"name": "r²SCAN", "program": "dft", "known_error": "On magnetic metals in our tests, it missed measured formation enthalpies by 0.08 eV per atom and volumes by 2% on average. Its competing phases and elements may have used any of our builds. Put on one zero, their energies agreed within 0.13 meV per atom in nine of ten, but about one magnetic run in fifty ended in another state."}, "notes": ["A learned potential took the relaxation's first steps, and DFT finished it. No distortion of lower symmetry was looked for, except any that an order of spins or orbitals brings, so the crystal may be unstable against one.", "The hull is built from a list of measured and predicted phases of these elements, in the same method. Most of those were relaxed by a learned potential and then loosely by DFT, which in a few left the potential's cell as it was.", "In our tests the cohesive energies of 22 transition metals missed by 0.4 eV per atom on average, and a compound carries its elements' errors in proportion.", "The states at the Fermi level are averaged over about 0.1 eV.", "A label such as Fe1 counts that element's sites, in the structure's order.", "The relaxed crystal is itself among the listed phases, one from the Materials Project.", "r²SCAN puts the magnetic metals Cr, Fe and Co too low in energy beside many of their compounds, so one that has been made can seem unstable, most of all where that element is among its competing phases. In our tests, the formation energies of CoSb, Co₂P, Zr₂Co, HfCo₂, FeGe, FeSi and Cr₃Si lay about 0.1 to 0.2 eV per atom above measured ones, but those of Pt's alloys with Cr or Fe (CrPt₃, FePt, FePt₃ and Fe₃Pt) lay about as far below.", "r²SCAN can give a metal moments that are too large, or that the real one lacks, and can choose the wrong order."], "structure": {"cell": {"a": 4.944, "c": 8.023}, "sites": [["Zr", "2d", "1/3", "2/3", 0.0679], ["Ti", "2d", "1/3", "2/3", 0.4464], ["Fe", "1a", 0, 0, 0], ["Fe", "1b", 0, 0, 0.5], ["Fe", "6i", 0.1681, 0.8319, 0.7439]], "relaxed_in": "r²SCAN", "before_relaxation": {"source": "a calculated one from the Materials Project", "space_group": "P-3m1", "cell": {"a": 4.912, "c": 7.937}, "sites": [["Zr", "2d", "1/3", "2/3", 0.0705], ["Ti", "2d", "1/3", "2/3", 0.4482], ["Fe", "1a", 0, 0, 0], ["Fe", "1b", 0, 0, 0.5], ["Fe", "6i", 0.1687, 0.8313, 0.7431]]}}, "values": {"formation_energy_eV_per_atom": -0.197, "energy_above_hull_meV_per_atom": 12, "cohesive_energy_eV_per_atom": 5.04, "band_gap_eV": 0.0, "states_at_fermi_level_per_eV_per_atom": 0.54, "unenhanced_sommerfeld_coefficient_mJ_per_K2_per_mol_of_atoms": 1.28, "density_g_per_cm3": 7.09, "volume_Å3_per_atom": 14.15, "magnetic_order": "ferrimagnetic", "kind_of_order_is_decided_in_this_method": true, "net_moment_μB_per_formula_unit": 7.07, "dimensions_of_bonding": 3, "is_polar": false, "nearest_neighbours_Å": {"Fe–Fe": 2.43, "Ti–Fe": 2.77, "Zr–Fe": 2.9}, "neighbours": {"Zr": "12 Fe (6 at 2.90, 3 at 2.91 and 3 at 2.96 Å), 1 Ti at 3.04 Å and 3 Zr at 3.05 Å", "Ti": "12 Fe (3 at 2.77, 3 at 2.89 and 6 at 2.91 Å), 3 Ti at 2.98 Å and 1 Zr at 3.04 Å", "Fe1": "6 Fe at 2.51 Å and 6 Zr at 2.91 Å [icosahedron]", "Fe2": "6 Fe at 2.43 Å and 6 Ti at 2.89 Å [icosahedron]", "Fe3": "6 Fe at 2.43 to 2.51 Å, 3 Ti (1 at 2.77 and 2 at 2.91 Å) and 3 Zr (2 at 2.90 and 1 at 2.96 Å) [icosahedron]"}, "lowest_mixture_of_other_formulas": [{"formula": "TiFe2", "space_group": "Fd-3m", "share_of_atoms": 0.5, "formation_energy_eV_per_atom": -0.218, "structure_is_by_analogy": true}, {"formula": "ZrFe2", "space_group": "Fd-3m", "share_of_atoms": 0.5, "formation_energy_eV_per_atom": -0.199, "structure_is_from": "the Materials Project"}], "energy_above_that_mixture_meV_per_atom": 12}, "notes_on_the_results": {"notes": ["The formation energy is relative to ω-Zr (lower in r²SCAN than its usual form), ω-Ti (lower in r²SCAN than its usual form) and ferromagnetic bcc Fe.", "Another structure of this formula, one built by analogy with a form of HfZrFe₄, in space group F-43m, lies 12 meV per atom below the crystal. That structure has a formation energy of −0.209 eV per atom and 14.1 Å³ per atom, and is listed with 6 atoms in its primitive cell. On its own mesh of k-points, that structure's gap is zero in r²SCAN.", "The TiFe₂ in the mixture lies 7 meV per atom below a measured form, which is in space group P6_3/mmc (COD 1539904)."]}, "run_times": {"relaxation_and_ground_state": ["The learned potential PET-OMat, first guess at the structure, which DFT may not use (12 atoms): 9 s on 4 vCPUs (AMD EPYC).", "r²SCAN single point (12 atoms, 75 k-points, spin-polarised): 35 s on 4 vCPUs (Intel Xeon).", "r²SCAN single point, 2 runs (12 atoms, 240 k-points, spin-polarised, light settings): 3.8 to 4.6 min each on 16 vCPUs.", "r²SCAN relaxation, 2 runs (spin-polarised, 6 steps): 14 s (12 atoms, 288 k-points) and 71 s (24 atoms, 120 k-points) on 16 vCPUs (AMD EPYC).", "r²SCAN single point, 20 runs (12 atoms, 240 k-points, light settings): from 12 s to 69 s (spin-polarised) on 4 vCPUs (Intel Xeon), summing to 12 min.", "r²SCAN single point, 62 runs (spin-polarised): from 10 s to 2.9 min (both of those: 12 atoms, 240 k-points, light settings) on 16 vCPUs, summing to 39 min.", "r²SCAN single point with band energies (12 atoms, 600 k-points, bands at 173 k-points, spin-polarised): 14 s on 16 vCPUs (AMD EPYC).", "Together these used 14 vCPU-hours."]}}